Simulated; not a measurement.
{"formula": "Na2Ti2Sb2O", "space_group": "I4/mmm", "property": "Bader charges", "method": {"name": "r²SCAN, with Bader's analysis of the density", "program": "our DFT code", "known_error": "In our tests on over 100 crystals, our DFT code's and VASP's mean charges of an element differed by 0.01 e in the median, and by about 0.3 e at most, in perchlorates, where our DFT code's match a calculation with all the electrons."}, "notes": ["A Bader charge is not an oxidation state: in a salt it's usually smaller, and in an alloy it also counts how the atoms share the space.", "Our own script averages the atoms' charges, and gives any maximum of the density on a bond between two like atoms of a non-metal or metalloid to those atoms.", "Electrons between the atoms, as in an electride, count as an atom's unless the density has a maximum there.", "The values leave out spin–orbit coupling.", "The remaining notes are on the crystal's structure and ground state.", "r²SCAN can give a metal moments that are too large, or that the real one lacks, and can choose the wrong order."], "caution": "The crystal's structure or ground state is in some doubt; see the notes after the results.", "structure": {"cell": {"a": 4.168, "c": 16.51}, "sites": [["Na", "4e", 0, 0, 0.181], ["Ti", "4c", 0, 0.5, 0], ["Sb", "4e", 0, 0, 0.3788], ["O", "2a", 0, 0, 0]], "relaxed_in": "r²SCAN", "starting_structure": "a measured one from the Crystallography Open Database"}, "values": {"mean_charges_e": {"Na": 0.82, "Ti": 1.43, "Sb": -1.55, "O": -1.42}, "mean_basin_volumes_Å3": {"Na": 9.8, "Ti": 11.0, "Sb": 44.3, "O": 13.1}}, "ground_state": {"method": "r²SCAN", "program": "our DFT code", "energy_above_hull_meV_per_atom": 0, "magnetic_order": "antiferromagnetic"}, "notes_on_the_results": {"notes": ["The remaining notes are on the crystal's structure and ground state.", "In its magnetic order, a distortion shifts atoms by up to 0.03 Å, which is averaged out in the structure that is given.", "The ground state's bands, in r²SCAN, touch or overlap only slightly, and that functional can close a real gap."]}, "run_times": {"this_property": ["Our DFT code, r²SCAN single point with Bader charges (28 atoms, 144 k-points, spin-polarised): 88 s on 16 vCPUs (AMD EPYC)."]}}